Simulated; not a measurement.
{"material": "amorphous Hf₈₂Sc₁₈ oxide", "nominal_atomic_percent": {"Hf": 28.18, "O": 65.64, "Sc": 6.19}, "how_its_cells_were_made": "The learned potential PET-MAD-S 1.6 cooled 6 melts of about 99 atoms (starting temperature 4200 to 4500 K) at 93 to 300 K/ps, with its pressure corrected to DFT's, to 45% of their starting temperature, and then to 300 K in a few ps. VASP, in r²SCAN+rVV10 without spin, then relaxed each glass's atoms and volume at 0 K. Springs kept the hot anions from pairing. So fast a quench leaves more disorder than a real glass has, and the composition may really crystallise or unmix.", "cells": 6, "density": {"method": "The volume that VASP's r²SCAN+rVV10 gave after the learned potential's quench.", "known_error": "It was 4% from the measured density (root mean square) in 45 oxide glasses and dense films.", "g_per_cm3": 8.46}, "thermal_conductivity": {"method": "Calculated by the harmonic theory of Allen and Feldman, in r²SCAN+rVV10 without spin, by our plane-wave PAW DFT code. That relaxed each cell's atoms again at its volume, to 0.003 eV/Å, and found its force constants by perturbation theory, at 500 eV and Γ. They were interpolated to 4×4×4 wavevectors, with the long-ranged forces of the Born charges. A mode's diffusivity sums its couplings to the others by the heat flux, and we gave that sum's delta function a Gaussian's standard deviation of 1.1 to 1.2 meV, which is four spacings of the lower half of the modes. The modes have Bose–Einstein statistics, and the structure is frozen at every temperature. Anharmonicity, the long free paths of sound waves, any electrons' heat and a film's interfaces are left out.", "known_error": "It usually reads low, and it failed its check on films. For about 55 bulk oxide glasses at room temperature, it gave a median 0.8 of the measured value, and 0.65 to 1.1 for eight in ten. About a quarter of those were measured as diffusivities, which we multiplied by our own heat capacities. For 19 oxide and nitride films the median was 0.8 too, but that range was 0.5 to 1.6, and it predicted the changes between one laboratory's films no better than assuming none. In–Zn and In–Ga–Zn oxides read 0.45 to 0.75, and no oxide of Hf or Zr could be checked. Other temperatures are nearly unchecked, and the cold values can be much lower still, as Si₃N₄'s was at 100 K.", "numerical_tests": "In tests on three to fourteen oxide cells each, other k-points, a higher cutoff or HSE06 moved the value at 300 K by under 2%. Twice the atoms moved Al₂O₃'s by 2%, and SiO₂'s by −1 ± 8%. VASP's force constants, with our own sum, agreed within 3% in two cells.", "cautions": ["Some of these results are doubtful; see the notes after them."], "at_300_k_w_per_m_k": 0.84, "its_standard_error_over_the_cells": 0.02, "by_cell_at_300_k_w_per_m_k": {"1": 0.803, "2": 0.895, "3": 0.874, "4": 0.832, "5": 0.834, "6": 0.805}, "thermal_diffusivity_at_300_k_mm2_per_s": 0.334, "by_temperature_w_per_m_k": {"100 K": 0.409, "150 K": 0.568, "200 K": 0.689, "250 K": 0.777, "300 K": 0.84, "400 K": 0.919, "500 K": 0.963, "600 K": 0.989}, "notes_on_the_results": {"cautions": ["In cell 1, the Bragg reflections are near or over our limit for a glass, so there may be some crystalline order.", "In cells 2, 3 and 5, some interpolated modes away from Γ are imaginary, and are left out."]}}, "minimum_thermal_conductivity": {"method": "Cahill and Pohl's formula, for comparison, with the speeds of sound from Voigt's averages of VASP's r²SCAN+rVV10 elastic constants. For those a learned potential proposed how the ions follow a strain.", "known_error": "For about 75 oxides and nitrides, the value at 300 K was a median 1.0 times the measured one, and 0.7 to 1.6 for eight in ten. Such cells' Young's moduli average about a fifth under the measured ones, so the speeds are probably a tenth low.", "longitudinal_and_transverse_speeds_km_per_s": [4.72, 2.44], "at_300_k_w_per_m_k": 0.9, "at_high_temperature_w_per_m_k": 0.99}, "thermodynamics": {"method": "Our harmonic sums over the same r²SCAN+rVV10 modes of our DFT code, at constant volume.", "known_error": "They weren't checked against measurements. They leave out anharmonicity, expansion, the glass transition and the configurational entropy.", "heat_capacity_j_per_g_k": {"100 K": 0.123, "150 K": 0.185, "200 K": 0.234, "250 K": 0.27, "300 K": 0.297, "400 K": 0.331, "500 K": 0.35, "600 K": 0.361}, "vibrational_entropy_at_300_k_j_per_k_and_mole_of_atoms": 20.1, "zero_point_energy_mev_per_atom": 67.4}, "vibrations": {"method": "Our sums over the same harmonic r²SCAN+rVV10 modes and Allen–Feldman diffusivities of our DFT code, with the cells pooled. A participation ratio is 1 where all atoms share a mode's energy equally.", "known_error": "They weren't checked against measurements. In four cells of various glasses, VASP's wavenumbers agreed within about 5 cm⁻¹ (root mean square). So small a cell describes the lowest band poorly, and overstates a localised mode's participation ratio.", "columns": ["per cent of the modes", "their mean diffusivity in mm²/s", "per cent of the conductivity at 300 K", "their mean participation ratio at Γ", "per cent of the infrared intensity at Γ, by the Born charges of every cell"], "by_wavenumber_per_cm": {"0 to 50": [1.7, 0.907, 6.2, 0.15, 0.2], "50 to 100": [8.1, 0.465, 14.6, 0.23, 0.7], "100 to 150": [9.9, 0.386, 14.5, 0.26, 1.5], "150 to 200": [8.6, 0.333, 10.7, 0.32, 3.1], "200 to 250": [8.0, 0.26, 7.4, 0.35, 6.7], "250 to 300": [7.2, 0.272, 6.7, 0.34, 11.6], "300 to 350": [7.4, 0.301, 7.2, 0.36, 14.5], "350 to 400": [7.3, 0.314, 6.9, 0.36, 16.1], "400 to 450": [7.3, 0.304, 6.2, 0.35, 12.7], "450 to 500": [7.2, 0.298, 5.5, 0.33, 9.5], "500 to 550": [6.4, 0.284, 4.4, 0.32, 8.2], "550 to 600": [5.6, 0.275, 3.4, 0.29, 5.8], "600 to 650": [4.2, 0.276, 2.3, 0.27, 3.5], "650 to 700": [3.3, 0.297, 1.7, 0.29, 1.8], "700 to 750": [3.6, 0.249, 1.4, 0.24, 1.8], "750 to 800": [2.5, 0.164, 0.6, 0.15, 0.9], "800 to 850": [1.4, 0.085, 0.1, 0.06, 1.0], "850 to 900": [0.3, 0.061, 0.0, 0.05, 0.3]}}, "dielectric_response": {"method": "Perturbation theory in r²SCAN+rVV10 by our DFT code, on a shifted 2×2×2 mesh, with the ions' part from the harmonic modes at Γ. One soft mode can dominate that part in a cell, so these are medians over every cell.", "known_error": "These weren't themselves checked against measurements. In 356 oxide cells both constants were a median 2% above those of a method in VASP, whose static constant erred by about 25% against measured oxides. That one was 1.6 to 1.8 times too high for five of nine films with much La or Zr, and only 0.4 to 0.6 of the four highest measured constants, those of Nb₂O₅, SrTa₂O₆, LaLuO₃ and a bismuth borate.", "electronic_dielectric_constant": 4.29, "static_dielectric_constant": 20.4, "mean_born_charges_e": {"Hf": 4.97, "O": -2.5, "Sc": 3.87}}, "notes_on_the_results": {"remarks": ["2 of the 6 melts showed Bragg peaks at first, and ended amorphous only when cooled again, faster."]}, "run_times": ["r²SCAN+rVV10 relaxation, perturbation theory with a field and Allen–Feldman sums in our DFT code, 6 runs (99 atoms): 769 to 986 s each on 16 vCPUs (AMD EPYC)."]}